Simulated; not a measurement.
{"formula": "Ca2Ag3Zn4In", "space_group": "P-4m2", "property": "electric field gradients and quadrupole couplings", "method": {"name": "r²SCAN", "program": "dft", "known_error": "In our tests on 74 crystals, 83 quadrupole couplings of various elements lay typically 10% from the measured ones, and within 25% four times in five, though small ones can be far off."}, "notes": ["The gradients are for atoms at rest. Vzz is the tensor's principal value of largest size. A coupling is the size of eQVzz/h, for the isotope's tabulated quadrupole moment Q (Stone, IAEA, INDC(NDS)-0833, 2021). A site's number counts its element's sites in the structure's order.", "Spin–orbit coupling is left out, which can move the gradients at and beside In. In our tests it moved some heavy elements' by next to nothing, and Bi's in Bi₂Se₃ by over half."], "caution": "Some of these results are doubtful; see the notes after them.", "values": {"sites": {"Ca": {"Vzz_1e21_V_per_m2": 1.47, "asymmetry": 0.13, "isotope": "43Ca", "quadrupole_coupling_size_MHz": 1.45, "highest_NQR_line_MHz": 0.31}, "Ag1": {"Vzz_1e21_V_per_m2": null}, "Ag2": {"Vzz_1e21_V_per_m2": -5.24, "asymmetry": 0.15}, "Zn1": {"Vzz_1e21_V_per_m2": -0.58, "asymmetry": 0.0, "isotope": "67Zn", "quadrupole_coupling_size_MHz": 1.71, "highest_NQR_line_MHz": 0.513}, "Zn2": {"Vzz_1e21_V_per_m2": null}, "Zn3": {"Vzz_1e21_V_per_m2": -2.72, "asymmetry": 0.31, "isotope": "67Zn", "quadrupole_coupling_size_MHz": 8.03, "highest_NQR_line_MHz": 2.37}, "In": {"Vzz_1e21_V_per_m2": -6.45, "asymmetry": 0.0, "Vzz_axis": "along c", "isotope": "115In", "quadrupole_coupling_size_MHz": 120, "highest_NQR_line_MHz": 20.1}}}, "structure": {"cell": {"a": 4.217, "c": 11.64}, "sites": [["Ca", "2g", 0, 0.5, 0.253], ["Ag", "1a", 0, 0, 0], ["Ag", "2g", 0, 0.5, 0.6343], ["Zn", "1c", 0.5, 0.5, 0.5], ["Zn", "1d", 0, 0, 0.5], ["Zn", "2g", 0, 0.5, 0.8521], ["In", "1b", 0.5, 0.5, 0]], "relaxed_in": "r²SCAN", "starting_structure": "a calculated one from the Alexandria database"}, "ground_state": {"method": "r²SCAN", "program": "dft", "energy_above_hull_meV_per_atom": 74, "magnetic_order": "none"}, "notes_on_the_results": {"notes": ["In 10²¹ V/m², Vzz comes out as −1.2 (asymmetry 0.00) at Ag1 and −0.12 (asymmetry 0.00) at Zn2. That isn't given as a value, since it changes much with the k-points.", "At In, a coarser mesh of k-points changes the gradient by 7%.", "By Löwdin's projections, In's p orbital along the axis of Vzz holds 1.13 electrons, and the two across it 0.95 each on average. These counts move charge from anions to cations, so they compare only between sites with like neighbours, and to about 0.03 electron. In our tests an imbalance of under 0.2 electron followed the gradient poorly.", "At Ca, Ag2, Zn1 and Zn3, a coarser mesh of k-points may change the gradient by up to a quarter, or by 0.04 × 10²¹ V/m² where it is small."]}, "run_times": {"this_property": ["r²SCAN single point with electric field gradients, 2 runs (10 atoms): 25 s (968 k-points) and 62 s (1,960 k-points) on 16 vCPUs (Intel Xeon).", "r²SCAN single point (10 atoms, 432 k-points): 34 s on 4 vCPUs (AMD EPYC).", "Together these used 25 vCPU-minutes."]}}